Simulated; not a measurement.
{"formula": "C5H8S2", "space_group": "P2_1/c", "property": "relaxed structure and formation energy", "method": {"name": "r²SCAN+rVV10", "program": "dft", "known_error": "On molecular and organic crystals with hydrogen in our tests, none with a Hubbard U, it put 14 formation energies 0.1 eV per atom below their measured enthalpies, and made volumes 5% too small, on average. Its competing phases and elements may have used any of our builds. Put on one zero, their energies agreed within 0.13 meV per atom in nine of ten, but about one magnetic run in fifty ended in another state."}, "notes": ["The hull is built from a list of measured and predicted phases of these elements, in the same method. Most of those were relaxed by a learned potential and then loosely by DFT, which in a few left the potential's cell as it was.", "The formation energy leaves out zero-point energy, which matters with so much hydrogen.", "The cohesive energy is relative to free atoms, and not to free molecules.", "An organic compound can lie far above the hull and still keep, since its bonds change only over high barriers.", "The groups are judged by their atoms' distances, and leave out bonds to metals.", "A label such as C1 counts that element's sites, in the structure's order.", "The formation energy is relative to graphite, H₂ molecules and orthorhombic S₈.", "Our list of phases has no other structure of this formula, so none was compared.", "In a crystal of molecules, the gap in r²SCAN+rVV10 was typically 35 to 45% narrower than by G₀W₀ in our tests."], "values": {"formation_energy_eV_per_atom": 0.009, "energy_above_hull_meV_per_atom": 181, "cohesive_energy_eV_per_atom": 4.22, "band_gap_eV": 3.81, "gap_is_direct": false, "least_direct_gap_eV": 3.9, "density_g_per_cm3": 1.52, "volume_Å3_per_atom": 9.65, "magnetic_order": "none", "covalent_groups_of_non_metals_per_formula_unit": {"C5H8S2": 1}, "dimensions_of_bonding": 0, "is_polar": false, "nearest_neighbours_Å": {"C–H": 1.09, "C–C": 1.53, "C–S": 1.84}, "neighbours": {"C1": "4 C (2 at 1.53 and 2 at 1.54 Å)", "C2, C3, C4 and C5": "2 H at 1.09 Å (110° apart), 1 C at 1.53 to 1.54 Å and 1 S at 1.84 Å (C–C–S 90 to 91°)", "H1, H2, H3, H4, H5, H6, H7 and H8": "1 C at 1.09 Å", "S1 and S2": "2 C at 1.84 Å (76 to 77° apart)"}, "lowest_mixture_of_other_formulas": [{"formula": "CH4", "space_group": "I-43m", "share_of_atoms": 0.667, "formation_energy_eV_per_atom": -0.258, "structure_is_from": "the Materials Project"}, {"formula": "C", "share_of_atoms": 0.2}, {"formula": "S", "share_of_atoms": 0.133}], "energy_above_that_mixture_meV_per_atom": 181}, "measured": ["Measured at 173 K: a = 5.801 Å, b = 19.253 Å, c = 5.818 Å and β = 109.71° (Petrukhina et al., Inorganic Chemistry, 2004; COD 4308321). The relaxed volume is 5.4% smaller. In the measured cell, the relaxed fractional coordinates put every atom but H within 0.14 Å of its measured place, and every H within 0.27 Å. A measured place of H is often rough, above all where it was found with X-rays, which hardly see H and put it too near the atom that it is bonded to.", "Measured: volume 10.20 Å³/atom (173 K, diffraction)."], "structure": {"cell": {"a": 5.697, "b": 18.897, "c": 5.673, "beta": 108.62}, "sites": [["C", "4e", 0.0239, 0.1185, 0.2161], ["C", "4e", 0.036, 0.6511, 0.5438], ["C", "4e", 0.1505, 0.046, 0.2756], ["C", "4e", 0.2141, 0.1595, 0.4266], ["C", "4e", 0.2403, 0.6254, 0.2711], ["H", "4e", 0.0291, 0.0017, 0.2806], ["H", "4e", 0.1054, 0.1851, 0.9243], ["H", "4e", 0.0986, 0.612, 0.6924], ["H", "4e", 0.1376, 0.1944, 0.5365], ["H", "4e", 0.2595, 0.6394, 0.092], ["H", "4e", 0.2629, 0.0328, 0.1576], ["H", "4e", 0.3551, 0.5793, 0.3497], ["H", "4e", 0.351, 0.1882, 0.3658], ["S", "4e", 0.3039, 0.6975, 0.502], ["S", "4e", 0.3445, 0.0769, 0.5847]], "relaxed_in": "r²SCAN+rVV10", "before_relaxation": {"source": "a measured one from the Crystallography Open Database", "space_group": "P2_1/c", "cell": {"a": 5.801, "b": 19.253, "c": 5.818, "beta": 109.71}, "sites": [["C", "4e", 0.0291, 0.1189, 0.23], ["C", "4e", 0.0361, 0.6528, 0.5222], ["C", "4e", 0.155, 0.0477, 0.282], ["C", "4e", 0.2202, 0.1575, 0.442], ["C", "4e", 0.2302, 0.6246, 0.2569], ["H", "4e", 0.057, 0.0085, 0.281], ["H", "4e", 0.083, 0.1826, 0.954], ["H", "4e", 0.091, 0.6197, 0.652], ["H", "4e", 0.158, 0.189, 0.539], ["H", "4e", 0.242, 0.6361, 0.1], ["H", "4e", 0.254, 0.0385, 0.182], ["H", "4e", 0.328, 0.5849, 0.332], ["H", "4e", 0.338, 0.1818, 0.398], ["S", "4e", 0.2999, 0.6962, 0.4787], ["S", "4e", 0.3442, 0.0753, 0.5903]]}}, "notes_on_the_results": {"notes": ["DFT reaches this structure both by itself and after a learned potential has taken the relaxation's first steps. No distortion of lower symmetry was looked for, except any that an order of spins or orbitals brings, so the crystal may be unstable against one.", "Its volume ends 5% smaller than in the measured structure from which it began. The calculation leaves out thermal and zero-point expansion.", "The strongest bonds, judged by their lengths, form separate C₅H₈S₂ groups, and the shortest contact between those is H–H at 2.22 Å. Between atoms other than H it is S–S at 3.42 Å.", "The relaxed crystal is itself among the listed phases, and the Materials Project or the COD lists a sample in its space group.", "No moments survive from a start with parallel spins.", "The band gap is indirect, from a point near k = (0.32, 0.03, 0.4) to a point near k = (0.12, 0, −0.2). The least direct gap lies at a point near k = (0.11, 0, −0.25). Here k is in the reciprocal axes of the conventional cell."]}, "run_times": {"relaxation_and_ground_state": ["The learned potential PET-MAD, first guess at the structure, which DFT may not use (60 atoms): 22 s on 4 vCPUs (Intel Xeon).", "r²SCAN+rVV10 single point, 2 runs (60 atoms, 16 k-points, spin-polarised): 10 to 14 s each on 16 vCPUs (AMD EPYC).", "r²SCAN+rVV10 relaxation, 4 runs (60 atoms): from 10 s (84 k-points, 2 steps) to 24 s (16 k-points, 10 steps) on 16 vCPUs (AMD EPYC), summing to 60 s.", "r²SCAN+rVV10 single point with band energies, 3 runs (60 atoms, 16 k-points): from 11 s (bands at 27 k-points) to 15 s (bands at 60 k-points) on 16 vCPUs (AMD EPYC), summing to 39 s.", "Together these used 34 vCPU-minutes."]}}